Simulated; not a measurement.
{"formula": "Mn6CoRh", "space_group": "P4/mmm", "property": "optical response and colour of a metal", "method": {"name": "r²SCAN", "program": "dft", "known_error": "In our tests on 21 metals, its reflectance near 633 nm missed the measured one by 4 percentage points in the median, but by 19 to 28 in copper, TiN and AuAl₂, and in an earlier test by 38 in VN."}, "notes": ["The spectrum is that of independent particles, without local fields or spin–orbit coupling. The free electrons' damping isn't calculated, but taken as 0.1 eV. The transitions between bands are smeared by 0.1 eV, and their lifetimes, which would smooth peaks and dips, are left out.", "A reflectance is a flat surface's at normal incidence, and the colour is that of its mirror reflection in daylight. They and ε are means over polarisations. The film is free-standing and has that mean ε, and the sunlight is AM1.5G. The sphere is far smaller than the wavelength, and a value for a range is a mean over photon energy.", "These are the figures of the magnetic order that is given, and can change much with that order. The plasma energy and colour can be far off if the moments are false.", "The lowest plasmon is taken as the first energy at which ε₁ rises through zero with an ε₂ under 2, or under 5 if that zero is sharp. The strongest peak of energy loss can lie far higher. Over 8 eV ε₁ often grazes zero, so the plasmon can be many eV wide, and another zero could have counted. Its energy hasn't been tested against measurement.", "The remaining notes are on the crystal's structure and ground state.", "r²SCAN puts the magnetic metals Cr, Fe and Co too low in energy beside many of their compounds, so one that has been made can seem unstable, most of all where that element is among its competing phases.", "r²SCAN can give a metal moments that are too large, or that the real one lacks, and can choose the wrong order.", "r²SCAN's large moments on Mn made several metals' volumes over 5% too large in our tests."], "structure": {"cell": {"a": 3.895, "c": 7.061}, "sites": [["Mn", "1a", 0, 0, 0], ["Mn", "1b", 0, 0, 0.5], ["Mn", "4i", 0, 0.5, 0.2402], ["Co", "1c", 0.5, 0.5, 0], ["Rh", "1d", 0.5, 0.5, 0.5]], "relaxed_in": "r²SCAN", "starting_structure": "a calculated one from the Alexandria database"}, "values": {"unscreened_plasma_energy_of_free_electrons_eV": 3.12, "least_unscreened_plasma_energy_over_polarisations_eV": 3.02, "polarisation_of_plasmon_and_onset": "none, as they are those of the mean ε", "lowest_plasmon_eV": 12.19, "interband_onset_eV": null, "reflectance_percent": {"450 nm": 57, "550 nm": 60, "633 nm": 62, "650 nm": 62}, "permittivity_at_633_nm": {"ε1": 1.3, "ε2": 34}, "interband_ε2": {"0.5 eV": 22, "0.75 eV": 17, "1 eV": 22, "1.25 eV": 35, "1.5 eV": 42, "2 eV": 33, "3 eV": 17, "5 eV": 7.8}, "colour_CIELAB": {"L*": 82, "a*": 0, "b*": 3, "C*": 3}, "sunlight_absorbed_by_an_opaque_piece_percent": 42, "daylight_through_a_10_nm_film_percent": 15, "width_of_hyperbolic_range_eV": 0.0, "absorption_of_a_small_sphere_in_water_um2_per_um3": {"400 to 700 nm": 12, "700 to 1350 nm": 2.6}, "mean_interband_ε2_from_800_to_2500_nm": 27}, "ground_state": {"method": "r²SCAN", "program": "dft", "energy_above_hull_meV_per_atom": 50, "magnetic_order": "ferrimagnetic"}, "notes_on_the_results": {"notes": ["The free electrons' plasma energy is 3.12 eV (3.0 across c and 3.3 along c). The mean ε₁ first rises through zero at 0.57 eV, but with an ε₂ of 24 that is too damped to count as a plasmon. The lowest zero that is sharp, or has little loss, is the plasmon at 12.19 eV.", "Up to 8 eV, the mean ε₂ of the transitions between bands has a local peak of 42 at 1.5 eV. It is already over 1 at 0.3 eV, the lowest energy that is looked at, so no onset is given. A clear window, in which it stays under 1 just above the plasmon, is looked for only where the plasmon lies under 5 eV.", "At 633 nm, by axis, ε is 2.5 + 35i across c and −1.2 + 34i along c.", "The absorption of a small sphere of it in water has no strong, clear peak between 0.5 and 5 eV, but rises to 68 μm² per μm³ by 5 eV. The sphere's plasmon needs ε₁ near −3.5 and a small ε₂.", "From 1.90 eV to 2.07 eV, ε₁ is negative for one polarisation and positive for another, and that is the widest of several such stretches. But to count as hyperbolic it has to be larger in size than ε₂ in both, and no such range is 0.05 eV wide. Within that stretch it comes nearest at 2.00 eV, where ε is 1.6 + 34i across c and −1.5 + 33i along c."]}, "run_times": {"this_property": ["r²SCAN single point with independent-particle optics (8 atoms, 810 k-points, 405-point k-mesh for the optics, 142 bands, k·p interpolation between the k-points, spin-polarised): 2.8 min on 4 vCPUs (AMD EPYC)."]}}